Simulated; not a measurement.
{"formula": "CdSO4", "space_group": "Cmcm", "property": "effective masses", "method": {"name": "r²SCAN without spin–orbit coupling or phonons, as the bare bands' conductivity masses, averaged over each edge's carriers at 300 K", "program": "The DFT code and BoltzTraP2 26.3.1", "known_error": "In our tests against HSE06 with spin–orbit coupling, r²SCAN's mean masses were 8% off for the electrons of 12 semiconductors and 13% off for the holes of nine, which were mostly too light."}, "notes": ["A carrier's mass is the harmonic mean over directions.", "The distance to the next band is the least at one k-point, among the states within 0.1 eV of the edge.", "Coordinates of k are in the reciprocal axes of the conventional cell.", "The remaining notes are on the crystal's structure and ground state.", "The gap in r²SCAN is typically 20 to 30% too narrow, by our tests."], "values": {"electron_mass_mₑ": 0.45, "electron_masses_by_direction_mₑ": {"along a": 0.42, "along b": 0.46, "along c": 0.47}, "electron_density_of_states_mass_mₑ": 0.44, "effective_density_of_conduction_states_at_300_K_per_cm3": 7.4e+18, "conduction_bottom_at": "Γ", "distance_to_the_next_conduction_band_eV": 2.97, "hole_mass_mₑ": 1.9, "hole_masses_by_direction_mₑ": {"along a": 1.7, "along c": 1.8, "along b": 2.5}, "hole_density_of_states_mass_mₑ": 1.9, "effective_density_of_valence_states_at_300_K_per_cm3": 6.4e+19, "valence_top_at": "zone-boundary point k = (0, 1, 0)", "distance_to_the_next_valence_band_eV": 0.05}, "structure": {"cell": {"a": 5.346, "b": 8.223, "c": 7.178}, "sites": [["Cd", "4a", 0, 0, 0], ["S", "4c", 0, 0.36, 0.25], ["O", "8f", 0, 0.2644, 0.0783], ["O", "8g", 0.2274, 0.4673, 0.25]], "relaxed_in": "r²SCAN", "starting_structure": "a calculated one from the Materials Project"}, "ground_state": {"method": "r²SCAN", "program": "dft", "energy_above_hull_meV_per_atom": 0, "magnetic_order": "none"}, "run_times": {"this_property": ["r²SCAN single point with band energies, 2 runs (12 atoms, 60 k-points): 8 s (bands at 21 k-points) and 12 s (bands at 69 k-points) on 4 vCPUs (AMD EPYC).", "r²SCAN single point with band energies, 4 runs (12 atoms, 60 k-points): from 7 s (bands at 258 k-points) to 11 s (bands at 320 k-points) on 16 vCPUs (AMD EPYC), summing to 32 s.", "BoltzTraP2, band interpolation and Boltzmann transport (12 atoms, 5 bands, 507 irreducible k-points): 26 s on 4 vCPUs (AMD EPYC).", "Together these used 12 vCPU-minutes."]}}